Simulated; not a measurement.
{"formula": "C11H13N3O3", "space_group": "P2_1", "property": "band gap", "method": {"name": "HSE06, without phonons or spin–orbit coupling, but for the values that name the coupling", "program": "dft", "known_error": ""}, "notes": ["Coordinates of k are in the reciprocal axes of the conventional cell."], "values": {"band_gap_eV": 3.83, "gap_type": "indirect", "valence_top_at": "Γ", "conduction_bottom_at": "zone-boundary point k = (0.5, 0, −0.5)", "least_direct_gap_eV": 4.02, "least_direct_gap_at": "Γ", "band_gap_with_spin_orbit_eV": 3.83}, "structure": {"cell": {"a": 3.845, "b": 13.764, "c": 10.235, "beta": 93.92}, "sites": [["C", "2a", 0.0122, 0, 0.3929], ["C", "2a", 0.0806, 0.0818, 0.3201], ["C", "2a", 0.1407, 0.334, 0.0987], ["C", "2a", 0.1623, 0.4267, 0.1515], ["C", "2a", 0.2138, 0.8996, 0.2375], ["C", "2a", 0.2225, 0.0716, 0.1987], ["C", "2a", 0.2928, 0.2562, 0.1697], ["C", "2a", 0.2919, 0.1563, 0.116], ["C", "2a", 0.2932, 0.9767, 0.1585], ["C", "2a", 0.4511, 0.2769, 0.2934], ["C", "2a", 0.4611, 0.3718, 0.3381], ["H", "2a", -0.011, 0.2935, 0.5811], ["H", "2a", 0.0064, 0.3221, 0.004], ["H", "2a", 0.0262, 0.1522, 0.3606], ["H", "2a", 0.0478, 0.4886, 0.0984], ["H", "2a", 0.0969, 0.5075, 0.5124], ["H", "2a", 0.1861, 0.1926, 0.5994], ["H", "2a", 0.2658, 0.8257, 0.2077], ["H", "2a", 0.2949, 0.6676, 0.3558], ["H", "2a", 0.4185, 0.5647, 0.2994], ["H", "2a", 0.4129, 0.9637, 0.0674], ["H", "2a", 0.4127, 0.8887, 0.5665], ["H", "2a", 0.4307, 0.7209, 0.6443], ["H", "2a", 0.4699, 0.1795, 0.8326], ["O", "2a", 0.0201, 0.7238, 0.4441], ["O", "2a", 0.4273, 0.211, 0.9193], ["O", "2a", 0.4785, 0.6356, 0.3064], ["N", "2a", 0.0742, 0.9097, 0.3532], ["N", "2a", 0.3231, 0.4462, 0.2688], ["N", "2a", 0.354, 0.1347, 0.9965]], "relaxed_in": "r²SCAN+rVV10", "starting_structure": "a measured one from the Crystallography Open Database"}, "ground_state": {"method": "r²SCAN+rVV10", "program": "dft", "energy_above_hull_meV_per_atom": 243, "band_gap_eV": 2.97, "magnetic_order": "none"}, "notes_on_the_results": {"notes": ["Spin–orbit coupling doesn't change the gap in r²SCAN on this structure, and so is taken not to change HSE06's.", "The remaining notes are on the crystal's structure and ground state.", "Its volume ends 6% smaller than in the measured structure from which it began. The calculation leaves out thermal and zero-point expansion."]}, "run_times": {"this_property": ["HSE06 single point with band energies (60 atoms, 20 k-points, bands at 6 k-points): 33 s on 32 vCPUs (Intel Xeon).", "r²SCAN single point, 2 runs (60 atoms): 12 s (20 k-points) and 23 s (80 k-points) on 16 vCPUs (AMD EPYC).", "r²SCAN single point with band energies, 2 runs (60 atoms, 20 k-points): 12 s (bands at 20 k-points) and 16 s (bands at 55 k-points) on 16 vCPUs (AMD EPYC).", "r²SCAN+SOC single point with band energies (60 atoms, 20 k-points, with a search for the band edges over many further k-points): 2.3 min on 16 vCPUs (Intel Xeon).", "Together these used 72 vCPU-minutes.", "Of these, the runs added for a study of the band edges with spin–orbit coupling (methods run: r²SCAN, r²SCAN+SOC) used 54 vCPU-minutes.", "A calculation may also rest on runs that weren't added for it."]}}